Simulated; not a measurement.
{"formula": "AuAlCr4S8", "space_group": "F-43m", "property": "refractive index and optical absorption", "method": {"name": "r²SCAN by independent particles, moved to HSE06's gap, without excitons, local fields, phonons or spin–orbit coupling", "program": "dft", "known_error": "We have no test on magnets, and in our tests on 54 other crystals with direct gaps over 1.2 eV, it missed the refractive index measured below the gap by 3% on average."}, "notes": ["In a magnet one shift for all transitions is crude, and those within an ion's own shell, which colour many such crystals, are missing. Its magnetic order, with its orbitals, has less symmetry than the given structure, and so adds to any difference between polarisations. Domains, or warmth, would average that part out. If p, d or f levels of Au form a band edge, spin–orbit coupling mixes them, which can brighten a weak or forbidden transition, though not one that parity forbids.", "HSE06 can open a false gap in a magnetic chalcogenide, pnictide or intermetallic compound of V, Cr, Fe, Co or Ni that is really a metal, or make a real gap far too wide: in one of our tests three times the measured one.", "The onsets share the error of HSE06's gap. In our tests on 44 magnetic insulators of 3d metals, HSE06 missed the measured gap, mostly an edge of absorption, by 0.7 eV on average, and was usually too wide.", "The remaining notes are on the crystal's structure and ground state.", "r²SCAN can choose the wrong magnetic order, or give one to a crystal that really has none."], "caution": "Some of these results are doubtful; see the notes after them.", "structure": {"cell": {"a": 10.063}, "sites": [["Au", "4a", 0, 0, 0], ["Al", "4c", 0.25, 0.25, 0.25], ["Cr", "16e", 0.6276, 0.6276, 0.6276], ["S", "16e", 0.3817, 0.3817, 0.3817], ["S", "16e", 0.8614, 0.8614, 0.8614]], "relaxed_in": "r²SCAN", "starting_structure": "a guess, made by putting other elements into another crystal's structure, and relaxing or resizing it with learned potentials"}, "values": {"refractive_index_at_long_wavelengths": 2.97, "electronic_permittivity": 8.85, "refractive_index_at_589_nm": 3.68, "abbe_number": null, "onset_of_direct_absorption_at_1_per_μm_eV": 2.08, "onset_above_band_gap_eV": 0.03, "onset_of_direct_absorption_at_10_per_μm_eV": 2.4, "direct_absorption_at_589_nm_per_μm": 1.8, "efficiency_of_an_ideal_solar_cell_0.5_μm_thick_by_direct_absorption_percent": 20.9}, "ground_state": {"method": "r²SCAN", "program": "dft", "energy_above_hull_meV_per_atom": 12, "magnetic_order": "antiferromagnetic"}, "notes_on_the_results": {"notes": ["Every transition is moved up by 0.65 eV, which makes the least direct gap 2.05 eV, as in HSE06. That is also its band gap.", "The transition across r²SCAN's least direct gap is weak: its Kane energy 2|p|²/m is 0.42 eV, as a mean over polarisations. That is summed over the 3 transitions within about 0.03 eV of the lowest. The first transition at that point whose mean Kane energy is 1 eV or more lies 0.69 eV higher.", "The polarisations' onsets lie close together: their spread, from where one reaches 1 per μm to where all do, is 0.04 eV.", "Up to 9 eV, the mean ε₂, smoothed, has peaks of 10 at 3.0 eV, 11 at 4.5 eV and 8.4 at 6.2 eV.", "Light of 589 nm lies above the direct gap, so the index there is the real part of a complex one, which we haven't tested and which can change fast with the wavelength. The mean index rises by 0.6012 from 656 to 486 nm, for an Abbe number of 4.5, which doesn't count, since the crystal absorbs at or near those wavelengths.", "Sunlight (AM1.5G) offers 13.5 mA/cm² above the band gap of 2.05 eV, of which a film 500 nm thick on a mirror, with no reflection at its front, absorbs 12.9. With only the radiative loss of a perfect absorber with that gap, a film's efficiency would be 20.9%.", "The order of its spins splits polarisations that the given structure makes alike, so the spread of the onsets is unsure, and the birefringence may owe something to that order.", "The remaining notes are on the crystal's structure and ground state.", "In its magnetic order, a distortion strains the crystal by up to 0.3%, which is averaged out in the structure that is given.", "Without a U, the gap in r²SCAN of a compound with moments on an open d shell can be several times too narrow."]}, "run_times": {"this_property": ["HSE06 single point with band energies (28 atoms, 18 k-points, bands at 5 k-points, spin-polarised): 1.9 min on 16 vCPUs (AMD EPYC).", "r²SCAN single point with independent-particle optics, 2 runs (28 atoms, 108 k-points, spin-polarised): 92 s (1 k-point for the optics, 78 empty bands) and 18 min (141 empty bands) on 16 vCPUs (AMD EPYC).", "Together these used 5.7 vCPU-hours."]}}